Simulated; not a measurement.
{"material": "Ni₅Al₃", "family": "alloyed compounds of solder joints and wire bonds", "design": {"compound": "Ni5Al3", "pad_additive": "none", "pad_percent": 40, "solder_additive": "none", "solder_percent": 10}, "formula": "Ni5Al3", "started_from": "a structure of the plain compound from a list of calculated crystals, which a learned potential may have relaxed", "space_group_of_that_start": "Cmmm", "method": "r²SCAN, at 0 K, with the cell and atoms relaxed and without spin–orbit coupling", "check_against_measurements": {"summary": "For plain compounds the change of volume passed its check against diffraction, where differences between two missed by 1.6 percentage points (root mean square, 106 crystals), or 2.1 for those of Fe and Co (19). So did an additive's effect on it in alloys without Fe or Co, missing by 0.8 in 10 series. The heat was compared with calorimetry on 52 crystals, and on 11 additions, whose effects it missed by 3.7 kJ for each mole of atoms, against a bar of 2.5, and the energy above rivals is unchecked.", "properties": {"change of volume": {"bar": "missed, with an error in an additive's effect of 1.01 percentage points in alloys with Fe or Co, the only ones that missed, against a bar of 1 and 1.7 for predicting no change", "least_change_taken_as_resolved": "2.2 percentage points"}, "heat of reaction": {"bar": "missed, with an error in a change of 11 kJ for each mole of atoms, against a bar of 8 and 27 for predicting no change", "least_change_taken_as_resolved": "11.1 kJ/mol of atoms"}}}, "warnings": "The compound is in the lowest of the ordered structures that were tried, which isn't always the one that is known, and it may form only when hot or under pressure. Most measured compounds of Cu, Ni, Fe and Co give out more heat than is calculated, so a positive heat needn't mean that one doesn't form. The rivals are the elements and a list of binary compounds, calculated in the same way, with no solid solutions or ternary compounds. Phonons aren't tested.", "volume_change_on_forming_from_the_solid_elements_percent": -9.59, "heat_of_formation_kJ_per_mole_of_atoms": -53.95, "energy_above_its_rivals_kJ_per_mole_of_atoms": -0.85, "rivals_lowest_mixture_by_shares_of_the_atoms": {"Ni3Al": 0.5, "NiAl": 0.5}, "largest_move_of_an_atom_on_relaxing_angstrom": 0.0, "largest_strain_of_the_cells_shape_percent": 0.2, "passes_the_test_of_stability": true, "test_of_stability": "On relaxing, no atom moves by over 0.6 Å and the cell's shape strains by at most 12%. The crystal also lies at most 5 kJ for each mole of atoms above its rivals, or, if the compound without additives already lies above its own rivals, at most 5 kJ more than that.", "volume_cubic_angstrom_per_atom": 11.337, "density_g_per_cm3": 6.855, "structure_before_relaxing": {"cell_angstrom": [[3.3091, -3.7363, 0.0], [3.3091, 3.7363, 0.0], [0.0, 0.0, 3.7583]], "symbols": ["Al", "Al", "Al", "Ni", "Ni", "Ni", "Ni", "Ni"], "fractional_positions": [[0.5, 0.5, 0.0], [0.77914, 0.22086, 0.5], [0.22086, 0.77914, 0.5], [-0.0, 0.0, 0.0], [-0.0, 0.5, 0.0], [0.5, -0.0, 0.0], [0.27633, 0.27633, 0.5], [0.72367, 0.72367, 0.5]]}, "structure_after_relaxing": {"cell_angstrom": [[3.2875, -3.7002, 0.0], [3.2875, 3.7002, 0.0], [0.0, 0.0, 3.728]], "symbols": ["Al", "Al", "Al", "Ni", "Ni", "Ni", "Ni", "Ni"], "fractional_positions": [[0.5, 0.5, 0.0], [0.77909, 0.22091, 0.5], [0.22091, 0.77909, 0.5], [-0.0, 0.0, 0.0], [-0.0, 0.5, 0.0], [0.5, 0.0, 0.0], [0.27635, 0.27635, 0.5], [0.72365, 0.72365, 0.5]]}, "unused_percentage": "Where the design's additive is \"none\", nothing is added, and the percentage beside it has no effect.", "run_times": ["r²SCAN relaxation of the cell, 2 runs (8 atoms): 25 to 103 s each on 16 vCPUs (AMD EPYC).", "r²SCAN bands in the DFT code (8 atoms): 37 s on 16 vCPUs (Intel Xeon)."]}